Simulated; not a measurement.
{"formula": "Al2O3", "space_group": "P2_1/c", "property": "electric field gradients and quadrupole couplings", "method": {"name": "r²SCAN", "program": "dft", "known_error": "In our tests on 74 crystals, 83 quadrupole couplings of various elements lay typically 10% from the measured ones, and within 25% four times in five, though small ones can be far off."}, "notes": ["The gradients are for atoms at rest. Vzz is the tensor's principal value of largest size. A coupling is the size of eQVzz/h, for the isotope's tabulated quadrupole moment Q (Stone, IAEA, INDC(NDS)-0833, 2021). A site's number counts its element's sites in the structure's order.", "The remaining notes are on the crystal's structure and ground state.", "The gap in r²SCAN is typically 20 to 30% too narrow, by our tests."], "structure": {"cell": {"a": 3.157, "b": 12.043, "c": 5.207, "beta": 105.53}, "sites": [["Al", "4e", 0.0793, 0.166, 0.1564], ["Al", "4e", 0.3185, 0.067, 0.6767], ["O", "4e", 0.094, 0.1943, 0.5038], ["O", "4e", 0.1728, 0.0078, 0.3095], ["O", "4e", 0.4828, 0.6266, 0.4957]], "relaxed_in": "r²SCAN", "starting_structure": "a calculated one from the Alexandria database"}, "values": {"sites": {"Al1": {"Vzz_1e21_V_per_m2": -1.84, "asymmetry": 0.15, "Vzz_axis": "at 60° to its shortest bond (to O)", "isotope": "27Al", "quadrupole_coupling_size_MHz": 6.53, "highest_NQR_line_MHz": 1.95}, "Al2": {"Vzz_1e21_V_per_m2": 1.65, "asymmetry": 0.56, "Vzz_axis": "at 81° to its shortest bond (to O)", "isotope": "27Al", "quadrupole_coupling_size_MHz": 5.85, "highest_NQR_line_MHz": 1.67}, "O1": {"Vzz_1e21_V_per_m2": -4.59, "asymmetry": 0.33, "isotope": "17O", "quadrupole_coupling_size_MHz": 2.84, "highest_NQR_line_MHz": 0.835}, "O2": {"Vzz_1e21_V_per_m2": -3.38, "asymmetry": 0.17, "isotope": "17O", "quadrupole_coupling_size_MHz": 2.09, "highest_NQR_line_MHz": 0.623}, "O3": {"Vzz_1e21_V_per_m2": -7.46, "asymmetry": 0.18, "isotope": "17O", "quadrupole_coupling_size_MHz": 4.62, "highest_NQR_line_MHz": 1.38}}}, "ground_state": {"method": "r²SCAN", "program": "dft", "energy_above_hull_meV_per_atom": 93, "magnetic_order": "none"}, "notes_on_the_results": {"notes": ["By Löwdin's projections, Al1's p orbital along the axis of Vzz holds 0.41 electrons, and the two across it 0.38 each on average; Al2's p orbital along the axis of Vzz holds 0.37 electrons, and the two across it 0.41 each on average. These counts move charge from anions to cations, so they compare only between sites with like neighbours, and to about 0.03 electron. In our tests an imbalance of under 0.2 electron followed the gradient poorly.", "The remaining notes are on the crystal's structure and ground state.", "The crystal lies 93 meV per atom above another structure of this formula, a measured one (COD 2300448) in space group R-3c."]}, "run_times": {"this_property": ["r²SCAN single point with electric field gradients (20 atoms, 192 k-points): 4 s on 16 vCPUs (AMD EPYC).", "r²SCAN single point (20 atoms, 192 k-points): 14 s on 16 vCPUs (Intel Xeon).", "Together these used 4.8 vCPU-minutes."]}}